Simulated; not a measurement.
{"formula": "Mg5Pd2", "space_group": "P6_3/mmc", "property": "surface energy and work function", "of": {"face": "(1 0 -1 1)", "termination": "half a plane of Mg, with Mg at 0.28 Å and 2 Pd at 0.70 Å beneath it as cut"}, "method": {"name": "r²SCAN on a slab", "program": "dft", "known_error": "In our r²SCAN tests, work functions were 0.2 eV too low on average and up to 0.7 (37 faces of 16 crystals), and five elements' mean surface energies within 21% of measurement; compounds' are untested."}, "notes": ["The surface stress is rough: in our test on one face of a metal, it went from 0.8 to 1.9 N/m with the mesh and the thickness.", "The cut leaves half of one plane on each side, and a face that ends in a whole plane can have very different values.", "The cut breaks 24.0 Mg–Mg (2.94 to 3.29 Å) and 17.7 Mg–Pd (2.60 to 2.96 Å) bonds per nm², for the two new faces together.", "The slab is bare and stoichiometric. A learned potential (PET-OMat) chose its cut and starting positions, from which r²SCAN relaxed it. A reconstruction may have been missed, and no other thickness was tried."], "caution": "The crystal's structure or ground state is in some doubt; see the notes after the results.", "values": {"surface_energy_J_per_m2": 1.01, "work_function_eV": 3.6, "tensile_surface_stress_averaged_over_directions_N_per_m": 0.4, "outer_atoms_move_out_from_slab_middle_A": {"Mg": 0.08}}, "structure": {"cell": {"a": 8.667, "c": 8.125}, "sites": [["Mg", "2a", 0, 0, 0], ["Mg", "6h", 0.5403, 0.0806, 0.25], ["Mg", "12k", 0.1931, 0.3862, 0.0627], ["Pd", "2c", "1/3", "2/3", 0.25], ["Pd", "6h", 0.8772, 0.7544, 0.25]], "relaxed_in": "r²SCAN", "starting_structure": "a measured one from the Crystallography Open Database", "slab": {"atoms": 112, "thickness_A": 11.0, "surface_cell": {"a": 11.88, "b": 17.07, "gamma": 71.0}}}, "ground_state": {"method": "r²SCAN", "program": "dft", "energy_above_hull_meV_per_atom": 0, "magnetic_order": "none"}, "notes_on_the_results": {"notes": ["Another cut of this face gives 1.04 J/m², as the mean of its two sides.", "The remaining notes are on the crystal's structure and ground state.", "Learned potentials relaxed some other structures of this formula and put them higher, and DFT didn't calculate them, so one may still be lower."]}, "run_times": {"this_property": ["The learned potential PET-OMat, first guess at the structure, which DFT may not use (28 atoms): 9 s on 4 vCPUs (Intel Xeon).", "The learned potential PET-OMat, screening and relaxations of candidate slabs, 4 runs: from 92 s (at most 162 atoms, 3 faces) to 4.2 min (at most 112 atoms, 10 faces) on 16 vCPUs, summing to 11 min.", "r²SCAN relaxation in a fixed cell, 6 runs (cell with vacuum, 4 steps): from 43 s (56 atoms, 25 k-points) to 4.2 min (112 atoms, 12 k-points) on 16 vCPUs (AMD EPYC), summing to 12 min.", "r²SCAN single point, 11 runs: from 14 s (28 atoms, 392 k-points) to 3.7 min (112 atoms, 20 k-points, cell with vacuum) on 16 vCPUs (AMD EPYC), summing to 18 min.", "Together these used 11 vCPU-hours.", "These runs were for 6 cuts of its faces together."]}}